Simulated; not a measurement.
{"material": "amorphous B₀.₇Sc₀.₃O₁.₅ on AlGaAs₂", "family": "amorphous insulators on silicon, germanium and other cubic channels", "design": {"channel": "AlGaAs2", "host": "B", "guest": "Sc", "share": 0.3, "nitrogen": 0}, "what": "one periodic stack of amorphous B₀.₇Sc₀.₃O₁.₅ and AlGaAs₂(001), with two interfaces", "formula": "Al24Ga24Sc18As40B42O102", "method": "A stack is periodic, with two abrupt interfaces on AlGaAs₂(001), and has no native oxide, interlayer, hydrogen or fixed charge. Both of the channel's faces end in Al and Ga. The insulator has just enough extra anions to take the electrons of the faces' cut bonds. The channel is an unstrained, ordered cell of eight atoms, and not a random alloy. The insulator was melted and quenched between the faces by the learned potential PET-MAD, with every mass set to 25 u, under restraints that keep the channel whole, its back bonds free of anions, the anions apart and the film unpolarised. Then r²SCAN relaxed it for up to about eight steps at one k-point, with the channel's inner planes held, and lined up the two sides by the potentials at their atoms. The insulator's edges are medians over 6 cells of the glass alone, which PET-MAD quenched and r²SCAN relaxed. They are from PBE0 with 1/ε∞ of exact exchange, in one snapshot of PET-MAD's zero-point and 300 K vibrations. The channel's edges are HSE06's at r²SCAN's lattice, with the valence edge raised as spin–orbit coupling raises r²SCAN's. The code is our DFT code, but for the channel's lattice and spin–orbit shift and the glass's ε∞, which are VASP's.", "check_against_measurements": {"summary": "This method failed its check, against internal photoemission from one group on 12 channels and photoemission from seven groups on silicon. Between channels, a change in the insulator's conduction edge over the channel's valence edge was 0.68 eV off (root mean square), where 0.5 was allowed and predicting no change gives 0.70. A change of insulator was 0.69 eV off for electrons, against 0.64, and 0.87 for holes, against 0.92. Without silica, both were about twice as far off as predicting no change. Against internal photoemission, the conduction edges of insulators other than silica lay 0.5 eV too low on silicon, on average, and 0.5 eV too high on germanium. Barriers for holes were 0.7 eV too high on average, and Al₂O₃'s and HfO₂'s on silicon 0.9 to 2.3 eV too high. Nine of the alloy channels weren't compared, SiGe among them. The channel's gap, which the barrier for electrons subtracts, is unchecked, as are the density, the permittivity and the bonds.", "properties": {}}, "caveats": ["The potential feels no long-range field, and it sets where the ions near the interface end up, and so the interface's dipole. Melting eight pairs again in r²SCAN moved their mean barriers by up to 0.7 eV, and the standard errors leave that out.", "A stack has a gap if r²SCAN gives it over 0.3 eV at its one k-point. The others are averaged in, and the mean is unsound if they are the majority.", "By our own rule, a cell is partly crystallised if its cations' strongest Bragg peak is over half a perfect crystal's. Glassy ones have 0.15 to 0.4 of it, and some lie between.", "The hybrid's gaps of these glasses can miss those of real films by about 2 eV either way. Silica's is 9.9 eV against a measured 8.9 (Afanas'ev and Stesmans, 2000)."], "this_stack": {"electron_barrier_ev": 1.386, "hole_barrier_ev": 5.113, "r2scan_gap_at_one_k_point_ev": 1.172}, "mean_of_all_stacks": {"electron_barrier_ev": 2.104, "hole_barrier_ev": 4.394, "percent_with_a_gap": 100.0}, "partly_crystallised": false, "strongest_bragg_peak_of_the_cations": 0.118, "mean_atom_of_the_channel_faces": {"bonds_to_insulator_anions": 2.188, "bonds_to_insulator_cations": 0.062, "bonds_along_the_face": 0.0, "share_with_under_four_bonds": 0.062}, "largest_force_left_ev_angstrom": 0.118, "quench_ps": 14.4, "structure_from_learned_potential": {"lattice_angstrom": [[11.347, 0.0, 0.0], [0.0, 11.347, 0.0], [0.0, 0.0, 32.104]], "sites_fractional": [["Al", 0.9968, 0.9976, 0.4389], ["Ga", 0.2699, 0.2753, 0.438], ["Al", 0.0111, 0.5239, 0.4428], ["Ga", 0.2244, 0.7195, 0.4362], ["Al", 0.5127, 0.0552, 0.4666], ["Ga", 0.7461, 0.2318, 0.4332], ["Al", 0.5053, 0.4816, 0.4558], ["Ga", 0.7759, 0.7886, 0.4295], ["As", 0.1205, 0.3824, 0.3992], ["As", 0.3874, 0.1268, 0.4024], ["As", 0.1294, 0.8764, 0.3971], ["As", 0.3822, 0.6144, 0.4012], ["As", 0.6216, 0.3772, 0.3994], ["As", 0.8833, 0.1222, 0.3921], ["As", 0.6146, 0.8927, 0.3988], ["As", 0.8788, 0.6279, 0.3951], ["Al", 0.0038, 0.2545, 0.3527], ["Ga", 0.2599, 0.005, 0.3558], ["Al", 0.0039, 0.7529, 0.352], ["Ga", 0.2528, 0.504, 0.3544], ["Al", 0.501, 0.2505, 0.3547], ["Ga", 0.7455, 0.9973, 0.3527], ["Al", 0.5016, 0.7524, 0.3563], ["Ga", 0.7469, 0.4991, 0.3542], ["As", 0.1246, 0.125, 0.3093], ["As", 0.3754, 0.375, 0.3093], ["As", 0.1246, 0.625, 0.3093], ["As", 0.3754, 0.875, 0.3093], ["As", 0.6246, 0.125, 0.3093], ["As", 0.8754, 0.375, 0.3093], ["As", 0.6246, 0.625, 0.3093], ["As", 0.8754, 0.875, 0.3093], ["Al", 0.0, 0.0, 0.2651], ["Ga", 0.25, 0.25, 0.2651], ["Al", 0.0, 0.5, 0.2651], ["Ga", 0.25, 0.75, 0.2651], ["Al", 0.5, 0.0, 0.2651], ["Ga", 0.75, 0.25, 0.2651], ["Al", 0.5, 0.5, 0.2651], ["Ga", 0.75, 0.75, 0.2651], ["As", 0.1246, 0.375, 0.2209], ["As", 0.3754, 0.125, 0.2209], ["As", 0.1246, 0.875, 0.2209], ["As", 0.3754, 0.625, 0.2209], ["As", 0.6246, 0.375, 0.2209], ["As", 0.8754, 0.125, 0.2209], ["As", 0.6246, 0.875, 0.2209], ["As", 0.8754, 0.625, 0.2209], ["Al", 0.0, 0.25, 0.1767], ["Ga", 0.25, 0.0, 0.1767], ["Al", 0.0, 0.75, 0.1767], ["Ga", 0.25, 0.5, 0.1767], ["Al", 0.5, 0.25, 0.1767], ["Ga", 0.75, 0.0, 0.1767], ["Al", 0.5, 0.75, 0.1767], ["Ga", 0.75, 0.5, 0.1767], ["As", 0.1246, 0.125, 0.1325], ["As", 0.3754, 0.375, 0.1325], ["As", 0.1246, 0.625, 0.1325], ["As", 0.3754, 0.875, 0.1325], ["As", 0.6246, 0.125, 0.1325], ["As", 0.8754, 0.375, 0.1325], ["As", 0.6246, 0.625, 0.1325], ["As", 0.8754, 0.875, 0.1325], ["Al", 0.9922, 0.0023, 0.087], ["Ga", 0.2568, 0.2432, 0.0889], ["Al", 0.0048, 0.4922, 0.09], ["Ga", 0.2536, 0.749, 0.0892], ["Al", 0.4999, 0.9988, 0.0862], ["Ga", 0.7525, 0.2474, 0.0846], ["Al", 0.5083, 0.493, 0.088], ["Ga", 0.7493, 0.7518, 0.0865], ["As", 0.1177, 0.3557, 0.0453], ["As", 0.391, 0.1394, 0.043], ["As", 0.1167, 0.8661, 0.0461], ["As", 0.389, 0.6276, 0.0461], ["As", 0.623, 0.3696, 0.0401], ["As", 0.8764, 0.1226, 0.0378], ["As", 0.6216, 0.8702, 0.0405], ["As", 0.8853, 0.6206, 0.048], ["Al", 0.0123, 0.2308, 0.9881], ["Ga", 0.2374, 0.0189, 0.0178], ["Al", 0.0193, 0.7205, 0.0002], ["Ga", 0.2413, 0.5055, 0.0174], ["Al", 0.5489, 0.2642, 0.9733], ["Ga", 0.7202, 0.0188, 0.9942], ["Al", 0.5033, 0.7423, 0.9925], ["Ga", 0.779, 0.4776, 0.005], ["B", 0.1104, 0.2808, 0.604], ["O", 0.5897, 0.2483, 0.7248], ["B", 0.4882, 0.4416, 0.8082], ["Sc", 0.5348, 0.6606, 0.761], ["O", 0.2985, 0.3773, 0.8964], ["B", 0.895, 0.3336, 0.9386], ["Sc", 0.8037, 0.9099, 0.5131], ["O", 0.0231, 0.9109, 0.7691], ["Sc", 0.0917, 0.5783, 0.606], ["B", 0.9539, 0.6882, 0.8161], ["O", 0.3943, 0.8328, 0.9738], ["B", 0.255, 0.5824, 0.739], ["B", 0.6466, 0.8995, 0.7397], ["O", 0.9572, 0.8521, 0.5414], ["B", 0.5377, 0.2908, 0.866], ["O", 0.0385, 0.7701, 0.824], ["O", 0.8077, 0.2996, 0.4837], ["O", 0.2599, 0.3039, 0.8289], ["O", 0.0361, 0.9733, 0.8403], ["O", 0.5908, 0.6111, 0.4617], ["B", 0.2502, 0.3956, 0.7164], ["O", 0.5378, 0.8511, 0.7381], ["O", 0.3764, 0.3852, 0.4625], ["O", 0.0874, 0.1711, 0.7853], ["Sc", 0.9996, 0.0316, 0.5681], ["O", 0.8468, 0.7629, 0.6653], ["B", 0.8619, 0.4845, 0.6451], ["O", 0.5195, 0.7588, 0.5078], ["B", 0.3294, 0.3502, 0.8572], ["B", 0.724, 0.0849, 0.7827], ["O", 0.8075, 0.9276, 0.9573], ["O", 0.3074, 0.7628, 0.4991], ["O", 0.7221, 0.7578, 0.4859], ["O", 0.5608, 0.0601, 0.6642], ["Sc", 0.9878, 0.6744, 0.7016], ["O", 0.6469, 0.0095, 0.7599], ["O", 0.7342, 0.8405, 0.5722], ["O", 0.3601, 0.026, 0.6463], ["O", 0.4878, 0.1925, 0.8787], ["O", 0.8206, 0.5857, 0.7219], ["Sc", 0.2261, 0.1177, 0.6817], ["B", 0.7685, 0.842, 0.6806], ["Sc", 0.1176, 0.1176, 0.8473], ["B", 0.0825, 0.864, 0.6525], ["O", 0.5697, 0.6533, 0.9562], ["O", 0.869, 0.3878, 0.6182], ["Sc", 0.2857, 0.6605, 0.67], ["O", 0.6415, 0.3489, 0.9411], ["Sc", 0.7179, 0.7158, 0.8478], ["B", 0.0343, 0.1607, 0.7485], ["O", 0.5754, 0.9605, 0.6005], ["B", 0.8312, 0.4149, 0.4968], ["B", 0.154, 0.1298, 0.5005], ["B", 0.6453, 0.9224, 0.568], ["O", 0.2416, 0.4684, 0.9572], ["B", 0.9311, 0.2888, 0.6242], ["O", 0.7524, 0.5185, 0.6577], ["O", 0.6098, 0.1237, 0.9757], ["O", 0.2783, 0.451, 0.6797], ["O", 0.4048, 0.3299, 0.9601], ["Sc", 0.4073, 0.3028, 0.5174], ["O", 0.7598, 0.0557, 0.821], ["O", 0.8255, 0.3766, 0.9063], ["O", 0.9274, 0.6627, 0.7735], ["O", 0.036, 0.8637, 0.698], ["O", 0.9522, 0.6383, 0.5758], ["O", 0.1088, 0.7326, 0.6463], ["B", 0.2782, 0.679, 0.53], ["B", 0.3232, 0.3863, 0.9378], ["B", 0.1984, 0.0795, 0.9433], ["O", 0.1679, 0.6733, 0.5471], ["B", 0.4234, 0.821, 0.4948], ["Sc", 0.692, 0.1599, 0.5229], ["O", 0.137, 0.1273, 0.9768], ["O", 0.3936, 0.9206, 0.9056], ["O", 0.1374, 0.0883, 0.54], ["O", 0.8881, 0.3703, 0.9801], ["O", 0.9663, 0.5407, 0.6557], ["B", 0.5484, 0.8717, 0.8328], ["O", 0.3577, 0.811, 0.6532], ["O", 0.263, 0.9824, 0.9592], ["O", 0.6803, 0.5981, 0.8938], ["O", 0.2462, 0.4646, 0.752], ["B", 0.7043, 0.3524, 0.9059], ["O", 0.8891, 0.8959, 0.457], ["O", 0.7137, 0.9174, 0.6532], ["B", 0.8978, 0.2524, 0.6991], ["O", 0.2677, 0.0716, 0.8219], ["O", 0.0597, 0.0659, 0.7196], ["Sc", 0.3118, 0.351, 0.6298], ["O", 0.7475, 0.8529, 0.7227], ["O", 0.4922, 0.161, 0.5072], ["Sc", 0.8827, 0.788, 0.601], ["B", 0.6152, 0.9757, 0.6402], ["B", 0.1352, 0.5404, 0.9497], ["O", 0.0023, 0.9117, 0.6216], ["O", 0.0885, 0.0864, 0.4682], ["O", 0.9558, 0.2403, 0.6623], ["O", 0.7798, 0.272, 0.698], ["O", 0.6437, 0.9101, 0.8575], ["O", 0.3585, 0.6401, 0.7312], ["B", 0.7442, 0.9385, 0.8332], ["O", 0.9986, 0.2343, 0.5927], ["B", 0.8133, 0.6252, 0.7631], ["O", 0.9463, 0.761, 0.9552], ["B", 0.3069, 0.9149, 0.6501], ["B", 0.7202, 0.5692, 0.6954], ["O", 0.7654, 0.575, 0.9582], ["Sc", 0.4484, 0.0026, 0.7619], ["O", 0.7155, 0.6331, 0.7855], ["B", 0.5277, 0.2685, 0.7611], ["O", 0.5452, 0.376, 0.7785], ["B", 0.3451, 0.5264, 0.5759], ["O", 0.3609, 0.5981, 0.5418], ["O", 0.959, 0.2451, 0.7352], ["O", 0.3767, 0.4093, 0.5739], ["B", 0.4521, 0.1065, 0.6533], ["B", 0.8509, 0.8309, 0.9391], ["O", 0.1287, 0.6125, 0.9856], ["B", 0.6492, 0.3981, 0.5295], ["O", 0.4638, 0.9515, 0.8215], ["O", 0.5485, 0.4206, 0.5069], ["O", 0.1351, 0.3974, 0.5998], ["O", 0.2104, 0.1097, 0.9032], ["O", 0.2304, 0.2762, 0.7182], ["O", 0.0546, 0.5367, 0.9208], ["O", 0.8936, 0.6285, 0.8457], ["O", 0.455, 0.3764, 0.8463], ["O", 0.1582, 0.633, 0.7196], ["O", 0.6659, 0.1092, 0.462], ["O", 0.4635, 0.5518, 0.8038], ["B", 0.6643, 0.6088, 0.9359], ["O", 0.3071, 0.0553, 0.732], ["O", 0.9777, 0.2487, 0.9341], ["B", 0.7071, 0.2366, 0.7293], ["O", 0.237, 0.2197, 0.4935], ["O", 0.6137, 0.6005, 0.7076], ["O", 0.8095, 0.8518, 0.819], ["O", 0.6389, 0.9797, 0.5309], ["O", 0.098, 0.6406, 0.4643], ["O", 0.4258, 0.9286, 0.4788], ["O", 0.8133, 0.7783, 0.9032], ["O", 0.5547, 0.7612, 0.8184], ["O", 0.2923, 0.5681, 0.6121], ["O", 0.651, 0.303, 0.5548], ["B", 0.0413, 0.9449, 0.7299], ["B", 0.0287, 0.8867, 0.812], ["Sc", 0.2706, 0.1984, 0.7772], ["O", 0.9298, 0.481, 0.4866], ["Sc", 0.889, 0.6123, 0.9097], ["Sc", 0.3834, 0.0545, 0.8682], ["O", 0.1908, 0.2142, 0.6252], ["O", 0.7535, 0.1888, 0.7653], ["O", 0.8509, 0.0699, 0.5391], ["O", 0.6511, 0.3287, 0.8677], ["B", 0.3572, 0.9068, 0.9443], ["O", 0.4165, 0.219, 0.6537], ["B", 0.6101, 0.7054, 0.4853], ["O", 0.1871, 0.9399, 0.6541], ["O", 0.7492, 0.4669, 0.5222], ["O", 0.4557, 0.1846, 0.777], ["Sc", 0.0098, 0.6928, 0.5201]]}, "structure_after_r2scan": {"lattice_angstrom": [[11.347, 0.0, 0.0], [0.0, 11.347, 0.0], [0.0, 0.0, 32.104]], "sites_fractional": [["Al", 0.9955, 0.9947, 0.4408], ["Ga", 0.2668, 0.2778, 0.4377], ["Al", 0.0041, 0.5226, 0.4443], ["Ga", 0.2124, 0.7164, 0.4325], ["Al", 0.5074, 0.0563, 0.464], ["Ga", 0.7404, 0.2251, 0.4336], ["Al", 0.5002, 0.4869, 0.4551], ["Ga", 0.7746, 0.7862, 0.4315], ["As", 0.1172, 0.3841, 0.4], ["As", 0.3829, 0.1292, 0.4022], ["As", 0.1248, 0.8777, 0.3964], ["As", 0.3768, 0.6159, 0.4014], ["As", 0.6199, 0.3756, 0.4006], ["As", 0.8822, 0.1198, 0.3938], ["As", 0.6153, 0.8915, 0.3995], ["As", 0.8752, 0.6273, 0.3963], ["Al", 0.0024, 0.2533, 0.3532], ["Ga", 0.2589, 0.0053, 0.355], ["Al", 0.0001, 0.7503, 0.3519], ["Ga", 0.2499, 0.5015, 0.3539], ["Al", 0.5003, 0.2507, 0.3544], ["Ga", 0.7454, 0.9966, 0.3526], ["Al", 0.5017, 0.7527, 0.3561], ["Ga", 0.7455, 0.4972, 0.3543], ["As", 0.1246, 0.125, 0.3093], ["As", 0.3754, 0.375, 0.3093], ["As", 0.1246, 0.625, 0.3093], ["As", 0.3754, 0.875, 0.3093], ["As", 0.6246, 0.125, 0.3093], ["As", 0.8754, 0.375, 0.3093], ["As", 0.6246, 0.625, 0.3093], ["As", 0.8754, 0.875, 0.3093], ["Al", 0.0, 0.0, 0.2651], ["Ga", 0.25, 0.25, 0.2651], ["Al", 0.0, 0.5, 0.2651], ["Ga", 0.25, 0.75, 0.2651], ["Al", 0.5, 0.0, 0.2651], ["Ga", 0.75, 0.25, 0.2651], ["Al", 0.5, 0.5, 0.2651], ["Ga", 0.75, 0.75, 0.2651], ["As", 0.1246, 0.375, 0.2209], ["As", 0.3754, 0.125, 0.2209], ["As", 0.1246, 0.875, 0.2209], ["As", 0.3754, 0.625, 0.2209], ["As", 0.6246, 0.375, 0.2209], ["As", 0.8754, 0.125, 0.2209], ["As", 0.6246, 0.875, 0.2209], ["As", 0.8754, 0.625, 0.2209], ["Al", 0.0, 0.25, 0.1767], ["Ga", 0.25, 0.0, 0.1767], ["Al", 0.0, 0.75, 0.1767], ["Ga", 0.25, 0.5, 0.1767], ["Al", 0.5, 0.25, 0.1767], ["Ga", 0.75, 0.0, 0.1767], ["Al", 0.5, 0.75, 0.1767], ["Ga", 0.75, 0.5, 0.1767], ["As", 0.1246, 0.125, 0.1325], ["As", 0.3754, 0.375, 0.1325], ["As", 0.1246, 0.625, 0.1325], ["As", 0.3754, 0.875, 0.1325], ["As", 0.6246, 0.125, 0.1325], ["As", 0.8754, 0.375, 0.1325], ["As", 0.6246, 0.625, 0.1325], ["As", 0.8754, 0.875, 0.1325], ["Al", 0.9908, 0.0043, 0.0874], ["Ga", 0.2544, 0.2456, 0.0888], ["Al", 0.001, 0.4949, 0.0889], ["Ga", 0.2519, 0.7505, 0.0902], ["Al", 0.4986, 0.0006, 0.0868], ["Ga", 0.7521, 0.2496, 0.085], ["Al", 0.5076, 0.4944, 0.0879], ["Ga", 0.7483, 0.7518, 0.0869], ["As", 0.1142, 0.3569, 0.0437], ["As", 0.3924, 0.1438, 0.0429], ["As", 0.1169, 0.8695, 0.0465], ["As", 0.3876, 0.6313, 0.047], ["As", 0.6239, 0.3716, 0.0391], ["As", 0.8748, 0.125, 0.0378], ["As", 0.6212, 0.873, 0.0415], ["As", 0.8799, 0.6209, 0.045], ["Al", 0.0079, 0.2307, 0.9865], ["Ga", 0.2394, 0.0215, 0.0193], ["Al", 0.0174, 0.7278, 0.0011], ["Ga", 0.2393, 0.5099, 0.0196], ["Al", 0.541, 0.2637, 0.9756], ["Ga", 0.7159, 0.0234, 0.9959], ["Al", 0.5036, 0.7445, 0.995], ["Ga", 0.7792, 0.4745, 0.0003], ["B", 0.0871, 0.2919, 0.6049], ["O", 0.5583, 0.2765, 0.7242], ["B", 0.4547, 0.4559, 0.8113], ["Sc", 0.5148, 0.6679, 0.7648], ["O", 0.2775, 0.3668, 0.9001], ["B", 0.886, 0.3134, 0.9346], ["Sc", 0.7905, 0.9199, 0.5139], ["O", 0.9975, 0.9232, 0.7698], ["Sc", 0.0761, 0.5906, 0.6038], ["B", 0.9378, 0.7, 0.8166], ["O", 0.3979, 0.833, 0.9727], ["B", 0.2301, 0.5912, 0.7408], ["B", 0.6233, 0.9074, 0.7406], ["O", 0.9482, 0.8701, 0.5444], ["B", 0.5137, 0.2967, 0.8661], ["O", 0.0227, 0.7822, 0.8241], ["O", 0.7883, 0.2939, 0.4858], ["O", 0.2339, 0.3103, 0.8312], ["O", 0.0142, 0.9856, 0.8411], ["O", 0.5867, 0.6166, 0.4616], ["B", 0.2215, 0.4038, 0.7183], ["O", 0.5147, 0.8589, 0.741], ["O", 0.3723, 0.3883, 0.4624], ["O", 0.0645, 0.1812, 0.787], ["Sc", 0.9846, 0.0459, 0.5689], ["O", 0.8286, 0.7833, 0.6656], ["B", 0.839, 0.5012, 0.646], ["O", 0.5123, 0.7591, 0.5092], ["B", 0.305, 0.3519, 0.8602], ["B", 0.6972, 0.0983, 0.7818], ["O", 0.8073, 0.9363, 0.9582], ["O", 0.302, 0.7798, 0.5062], ["O", 0.715, 0.7636, 0.4881], ["O", 0.5474, 0.0883, 0.6643], ["Sc", 0.9667, 0.6889, 0.7018], ["O", 0.6252, 0.0218, 0.7576], ["O", 0.7266, 0.8514, 0.5765], ["O", 0.3501, 0.0313, 0.6482], ["O", 0.4636, 0.1974, 0.8773], ["O", 0.7994, 0.6013, 0.7226], ["Sc", 0.212, 0.129, 0.6822], ["B", 0.7535, 0.8628, 0.6822], ["Sc", 0.0972, 0.1278, 0.8506], ["B", 0.0686, 0.8763, 0.6537], ["O", 0.5825, 0.6497, 0.9641], ["O", 0.8475, 0.4018, 0.6209], ["Sc", 0.2653, 0.6677, 0.6718], ["O", 0.6297, 0.3445, 0.9406], ["Sc", 0.7041, 0.7228, 0.8509], ["B", 0.0109, 0.1671, 0.7505], ["O", 0.567, 0.969, 0.6052], ["B", 0.8198, 0.4088, 0.4973], ["B", 0.147, 0.1373, 0.5021], ["B", 0.637, 0.9317, 0.5723], ["O", 0.2427, 0.4784, 0.9584], ["B", 0.9079, 0.3023, 0.6269], ["O", 0.729, 0.5339, 0.6589], ["O", 0.6039, 0.1235, 0.9757], ["O", 0.2469, 0.4593, 0.6815], ["O", 0.3969, 0.3307, 0.9615], ["Sc", 0.4021, 0.3078, 0.5169], ["O", 0.7438, 0.0641, 0.8178], ["O", 0.8102, 0.3384, 0.9023], ["O", 0.9074, 0.6755, 0.7743], ["O", 0.0222, 0.8742, 0.6993], ["O", 0.9431, 0.6523, 0.572], ["O", 0.0911, 0.7433, 0.6468], ["B", 0.2708, 0.6919, 0.5336], ["B", 0.3144, 0.387, 0.9402], ["B", 0.1948, 0.078, 0.9445], ["O", 0.1583, 0.6875, 0.55], ["B", 0.4185, 0.827, 0.4974], ["Sc", 0.6757, 0.1663, 0.5228], ["O", 0.1351, 0.1272, 0.9774], ["O", 0.3863, 0.9188, 0.9043], ["O", 0.1231, 0.1091, 0.5429], ["O", 0.8839, 0.3598, 0.975], ["O", 0.9422, 0.5614, 0.6544], ["B", 0.5347, 0.882, 0.8342], ["O", 0.3409, 0.8162, 0.6553], ["O", 0.2662, 0.9857, 0.9601], ["O", 0.6479, 0.6132, 0.8936], ["O", 0.2201, 0.4735, 0.7537], ["B", 0.6885, 0.3389, 0.9048], ["O", 0.8939, 0.8881, 0.4615], ["O", 0.7093, 0.9562, 0.6594], ["B", 0.8687, 0.2585, 0.7013], ["O", 0.247, 0.0781, 0.8221], ["O", 0.0431, 0.0759, 0.7211], ["Sc", 0.2872, 0.3647, 0.6307], ["O", 0.7218, 0.8563, 0.7237], ["O", 0.4885, 0.1668, 0.504], ["Sc", 0.8775, 0.7985, 0.6013], ["B", 0.6072, 0.0008, 0.6432], ["B", 0.138, 0.5506, 0.9508], ["O", 0.9902, 0.9258, 0.6237], ["O", 0.0863, 0.082, 0.471], ["O", 0.9311, 0.2542, 0.6652], ["O", 0.7515, 0.2813, 0.6989], ["O", 0.6313, 0.9234, 0.8573], ["O", 0.3347, 0.6474, 0.7332], ["B", 0.7314, 0.9483, 0.8324], ["O", 0.974, 0.2468, 0.5954], ["B", 0.7934, 0.6375, 0.7642], ["O", 0.9459, 0.7694, 0.9549], ["B", 0.294, 0.9221, 0.6524], ["B", 0.6974, 0.5832, 0.6969], ["O", 0.77, 0.5635, 0.9496], ["Sc", 0.4261, 0.0125, 0.7639], ["O", 0.6972, 0.6398, 0.7875], ["B", 0.4964, 0.287, 0.761], ["O", 0.5021, 0.3957, 0.7783], ["B", 0.3313, 0.5304, 0.5772], ["O", 0.3478, 0.6035, 0.544], ["O", 0.9247, 0.2416, 0.738], ["O", 0.3594, 0.4126, 0.5749], ["B", 0.4331, 0.1202, 0.6558], ["B", 0.8468, 0.8395, 0.94], ["O", 0.1279, 0.6206, 0.9865], ["B", 0.6378, 0.4036, 0.5304], ["O", 0.4486, 0.9602, 0.8224], ["O", 0.5389, 0.4309, 0.5075], ["O", 0.1132, 0.4082, 0.6001], ["O", 0.2, 0.105, 0.9036], ["O", 0.2031, 0.2846, 0.7205], ["O", 0.0611, 0.5495, 0.9203], ["O", 0.8826, 0.6376, 0.8467], ["O", 0.4281, 0.3847, 0.8483], ["O", 0.1342, 0.6431, 0.7212], ["O", 0.6646, 0.0988, 0.4629], ["O", 0.4352, 0.568, 0.8093], ["B", 0.6602, 0.6099, 0.9355], ["O", 0.2876, 0.0651, 0.7329], ["O", 0.9763, 0.2349, 0.9309], ["B", 0.6733, 0.2548, 0.7297], ["O", 0.2314, 0.2241, 0.4937], ["O", 0.5908, 0.6098, 0.7103], ["O", 0.7977, 0.8607, 0.8198], ["O", 0.6264, 0.986, 0.5352], ["O", 0.0904, 0.6427, 0.4658], ["O", 0.4246, 0.9318, 0.4794], ["O", 0.8053, 0.785, 0.9047], ["O", 0.5415, 0.7714, 0.8203], ["O", 0.2784, 0.5702, 0.614], ["O", 0.6317, 0.3084, 0.5559], ["B", 0.0232, 0.9562, 0.7311], ["B", 0.006, 0.8991, 0.8128], ["Sc", 0.2464, 0.2074, 0.7795], ["O", 0.92, 0.466, 0.4848], ["Sc", 0.9015, 0.6307, 0.9109], ["Sc", 0.3624, 0.0567, 0.8695], ["O", 0.1669, 0.2262, 0.6267], ["O", 0.7109, 0.2088, 0.7672], ["O", 0.8364, 0.0791, 0.5401], ["O", 0.6265, 0.3332, 0.8669], ["B", 0.3569, 0.9071, 0.9442], ["O", 0.3831, 0.2274, 0.6586], ["B", 0.6038, 0.7094, 0.4863], ["O", 0.1749, 0.9491, 0.6559], ["O", 0.7421, 0.4656, 0.5234], ["O", 0.4339, 0.1962, 0.777], ["Sc", 0.0074, 0.7195, 0.5183]]}, "definitions": "The barrier for holes is the channel's valence edge less the insulator's, and that for electrons is the insulator's conduction edge less the channel's. By our own rule, the glass's valence edge passes over one filled level for every 20 anions, which in oxides usually puts it 0.2 to 0.7 eV under the highest, and with nitrogen can put it further. Its conduction edge passes over up to as many empty levels that are spread over fewer than ten atoms.", "run_times": ["r²SCAN and HSE06 on the channel's crystal in our DFT code (8 atoms): 41 s on 16 vCPUs (AMD EPYC).", "melt, quench and vibrations of the glass with PET-MAD, 6 runs (125 atoms): 2,438 to 2,941 s each on 4 vCPUs (AMD EPYC).", "r²SCAN relaxation of the glass in our DFT code, 6 runs (125 atoms): 363 to 1,267 s each on 16 vCPUs (AMD EPYC, Intel Xeon).", "levels of the glass in our DFT code, once with HSE06 and twice with dielectric-dependent PBE0, 6 runs (125 atoms): 294 to 540 s each on 16 vCPUs (AMD EPYC).", "melt and quench of the insulator on the channel with PET-MAD, 10 runs (250 atoms): 692 to 1,489 s each on 16 vCPUs (AMD EPYC, Intel Xeon).", "r²SCAN relaxation of the stack in our DFT code, 10 runs (250 atoms): 233 to 626 s each on 16 vCPUs (AMD EPYC, Intel Xeon)."]}